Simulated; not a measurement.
{"formula": "ZnTiF6", "space_group": "R-3", "property": "refractive index and optical absorption", "method": {"name": "r²SCAN by independent particles, moved to HSE06's gap, without excitons, local fields, phonons or spin–orbit coupling", "program": "our DFT code", "known_error": "In our tests on 54 crystals with direct gaps over 1.2 eV, it missed the refractive index measured below the gap by 3% on average, while Abbe numbers were about a quarter too high, and absorption near the edge was often only half the measured."}, "notes": ["The onsets share the error of HSE06's gap. We have no test on such crystals, and in our tests on other compounds of early transition metals HSE06 was usually wider than the measured gap, mostly an edge of absorption, by 0.4 to 1.0 eV.", "Coordinates of k are in the reciprocal axes of the conventional cell.", "The remaining notes are on the crystal's structure and ground state.", "The gap of a halide in r²SCAN is typically 25 to 35% too narrow, by our tests."], "values": {"refractive_index_at_long_wavelengths": 1.56, "electronic_permittivity": 2.45, "refractive_index_at_589_nm": 1.58, "refractive_index_at_589_nm_by_polarisation": {"across c": 1.58, "along c": 1.59}, "birefringence_at_long_wavelengths": 0.006, "birefringence_at_589_nm": 0.006, "abbe_number": 48, "onset_of_direct_absorption_at_1_per_μm_eV": 6.58, "onset_above_band_gap_eV": 0.03, "onset_of_direct_absorption_at_10_per_μm_eV": 6.62, "direct_absorption_at_589_nm_per_μm": 0, "efficiency_of_an_ideal_solar_cell_0.5_μm_thick_by_direct_absorption_percent": 0.0}, "structure": {"cell": {"a": 5.147, "c": 13.513}, "sites": [["Zn", "3a", 0, 0, 0], ["Ti", "3b", 0, 0, 0.5], ["F", "18f", 0.0135, 0.4004, 0.2468]], "relaxed_in": "r²SCAN", "starting_structure": "a calculated one from the Materials Project"}, "ground_state": {"method": "r²SCAN", "program": "our DFT code", "energy_above_hull_meV_per_atom": 0, "magnetic_order": "none"}, "notes_on_the_results": {"notes": ["Every transition is moved up by 1.93 eV, which makes the least direct gap 6.58 eV, as in HSE06. The band gap in HSE06 is 6.55 eV, and without phonons nothing is absorbed between the two.", "The transition across r²SCAN's least direct gap, at the zone-boundary point k = (0.5, 0, 0.5), is weak: its Kane energy 2|p|²/m is 0.25 eV, as a mean over polarisations (0.37 across c and 0.00 along c). The first transition at that point whose mean Kane energy is 1 eV or more lies 2.65 eV higher. But absorption is strong just above that gap, so the transition across the least direct gap doesn't describe the edge.", "The polarisations' onsets lie close together: their spread, from where one reaches 1 per μm to where all do, is 0.01 eV.", "Up to 14 eV, the mean ε₂, smoothed, has 5 peaks, of which the lowest in energy and the most prominent are 1.8 at 6.8 eV, 5.5 at 7.9 eV, 2.5 at 9.4 eV and 2.4 at 10.5 eV.", "The remaining notes are on the crystal's structure and ground state.", "An estimate puts this formula's other structure higher. It rests on a stored DFT result in ABINIT's r²SCAN, shifted by a fit to the scale of our DFT code's r²SCAN. Only the shift depends on a structure that a learned potential relaxed."]}, "run_times": {"this_property": ["Our DFT code, HSE06 single point (8 atoms, 4×4×4 k-mesh): 6 s on 16 vCPUs (AMD EPYC).", "Our DFT code, r²SCAN single point with independent-particle optics, 2 runs (8 atoms, 196 k-points): 7 s (1 k-point for the optics, 21 empty bands) and 88 s (29 empty bands) on 4 vCPUs (AMD EPYC).", "Together these used 7.9 vCPU-minutes."]}}